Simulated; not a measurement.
{"formula": "KDy(C2O4)(SO4)·H2O", "space_group": "P2_1/c", "property": "effective masses", "method": {"name": "r²SCAN+rVV10 without spin–orbit coupling or phonons, as the bare bands' conductivity masses, averaged over each edge's carriers at 300 K", "program": "Our DFT code and BoltzTraP2 26.3.1"}, "notes": ["A carrier's mass is the harmonic mean over directions.", "The distance to the next band is the least at one k-point, among the states within 0.1 eV of the edge.", "A density-of-states mass gives the effective density of states at 300 K, and can lie under the conductivity mass where a band isn't parabolic.", "Real 4f levels, which are left out, can lie within the gap, and then take the place of a band edge.", "Values are capped at 50 mₑ. A heavier mass is only rough, and the interpolation's noise can make it far too light.", "The remaining notes are on the crystal's structure and ground state.", "Dy is calculated as trivalent, with its 4f electrons held in the core, so their moment and levels are left out. Its PAW file is pslibrary's, regenerated with an added f projector that was set by agreement with VASP.", "The gap in r²SCAN+rVV10 is usually too narrow, but the 4f levels that are left out, above all Pr's and Tb's, can really lie inside a wide gap, and make the real one narrower still."], "caution": "Some of these results are doubtful; see the notes after them.", "values": {"electron_mass_mₑ": 3.8, "electron_masses_by_direction_mₑ": {"along b": 1.7, "at 7° from the normal to the bc plane": 10, "at 7° from c": 12}, "electron_density_of_states_mass_mₑ": 4.4, "effective_density_of_conduction_states_at_300_K_per_cm3": 2.3e+20, "conduction_bottom_at": "Γ", "distance_to_the_next_conduction_band_eV": 0.0, "hole_mass_mₑ": 19, "hole_masses_by_direction_mₑ": {"along a": 6.8, "along b": "over 50", "normal to the ab plane": "over 50"}, "hole_density_of_states_mass_mₑ": 14, "effective_density_of_valence_states_at_300_K_per_cm3": 1.3e+21, "valence_top_at": "Γ", "distance_to_the_next_valence_band_eV": 0.0}, "structure": {"cell": {"a": 6.497, "b": 8.448, "c": 14.424, "beta": 112.99}, "sites": [["K", "4e", 0.0375, 0.1515, 0.3027], ["Dy", "4e", 0.3304, 0.244, 0.5858], ["H", "4e", 0.0345, 0.4634, 0.4213], ["H", "4e", 0.2696, 0.0334, 0.9172], ["C", "4e", 0.3659, 0.5332, 0.733], ["C", "4e", 0.4113, 0.0376, 0.7791], ["S", "4e", 0.2636, 0.6655, 0.0274], ["O", "4e", 0.0531, 0.7427, 0.9611], ["O", "4e", 0.1767, 0.093, 0.945], ["O", "4e", 0.2167, 0.0521, 0.1707], ["O", "4e", 0.2466, 0.0069, 0.5034], ["O", "4e", 0.2626, 0.1278, 0.723], ["O", "4e", 0.3024, 0.689, 0.1336], ["O", "4e", 0.3481, 0.6089, 0.804], ["O", "4e", 0.3941, 0.554, 0.3449], ["O", "4e", 0.4502, 0.7364, 0.0073]], "relaxed_in": "r²SCAN+rVV10", "starting_structure": "a measured one from the Crystallography Open Database"}, "ground_state": {"method": "r²SCAN+rVV10", "program": "our DFT code", "energy_above_hull_meV_per_atom": 14, "magnetic_order_without_4f_moments": "none"}, "notes_on_the_results": {"notes": ["Holes, whose edge lies at Γ: 6.80 mₑ along a, 100 along b and 280 normal to the ab plane, with a harmonic mean of 18.7. Their density-of-states mass, with all bands and valleys, is 13.7 mₑ. At the edge's own wavevector, the next band lies 0.02 eV lower. Among the states within 0.1 eV of the edge, that vertical distance falls to zero."], "on_the_method": {"known_error": "We have no test on bands as narrow as its electrons' and holes', whose masses depend strongly on the functional, and whose real carriers often hop as small polarons."}}, "run_times": {"this_property": ["Our DFT code, r²SCAN+rVV10 single point with band energies, 5 runs (64 atoms, 18 k-points): from 19 s (bands at 28 k-points) to 3.5 min (bands at 320 k-points) on 16 vCPUs (Intel Xeon), summing to 12 min.", "BoltzTraP2, band interpolation and Boltzmann transport (64 atoms, 16 bands, 392 irreducible k-points): 4 s on 4 vCPUs (AMD EPYC).", "Together these used 3.2 vCPU-hours."]}}